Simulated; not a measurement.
{"formula": "K3Ag2Zr4F23", "space_group": "P2_1/c", "property": "magnetic ground state among collinear orders", "method": {"name": "r²SCAN", "program": "dft", "known_error": "On insulators without a U in our tests, it told rightly whether a magnet has a net moment or is an antiferromagnet in 124 of 135, missed measured ordered moments by 0.4 μB on average, and gave an order to 9 of 22 that really have none. Its competing phases and elements may have used any of our builds. Put on one zero, their energies agreed within 0.13 meV per atom in nine of ten, but about one magnetic run in fifty ended in another state."}, "notes": ["The moments are spins alone, and a site's is that within a sphere whose radius is about 0.4 of its atom's shortest bond.", "A label such as F4 counts that element's sites, in the structure's order."], "caution": "Some of these results are doubtful; see the notes after them.", "structure": {"cell": {"a": 7.891, "b": 11.073, "c": 10.257, "beta": 96.68}, "sites": [["K", "2a", 0, 0, 0], ["K", "4e", 0.2783, 0.0253, 0.3689], ["Ag", "4e", 0.1884, 0.1567, 0.6916], ["Zr", "4e", 0.1618, 0.6955, 0.1629], ["Zr", "4e", 0.4705, 0.6848, 0.4552], ["F", "2b", 0.5, 0, 0], ["F", "4e", 0.0108, 0.2158, 0.496], ["F", "4e", 0.0224, 0.1436, 0.2296], ["F", "4e", 0.023, 0.6398, 0.7098], ["F", "4e", 0.1266, 0.5214, 0.0956], ["F", "4e", 0.2609, 0.6461, 0.5611], ["F", "4e", 0.3057, 0.5823, 0.3094], ["F", "4e", 0.3157, 0.7068, 0.8145], ["F", "4e", 0.3546, 0.1386, 0.1601], ["F", "4e", 0.355, 0.1919, 0.8845], ["F", "4e", 0.3906, 0.151, 0.5826], ["F", "4e", 0.3827, 0.6585, 0.0668]], "relaxed_in": "r²SCAN", "starting_structure": "a measured one from the Crystallography Open Database"}, "values": {"magnetic_order": "ferromagnetic", "kind_of_order_is_decided_in_this_method": false, "net_moment_μB_per_formula_unit": 2.0, "magnetisation_T": 0.052, "site_moments_μB": {"Ag": 0.59, "F4": 0.12, "F5": 0.05, "F10": 0.03, "F11": 0.12}}, "ground_state": {"method": "r²SCAN", "program": "dft", "energy_above_hull_meV_per_atom": 2}, "notes_on_the_results": {"notes": ["The lowest orders that were compared lie within 1 meV per magnetic atom of each other, so in this method the crystal would order only below about 10 K, if at all, unless other pairs of spins couple more strongly.", "The magnetic order is undecided, since the lowest states are too close to rank with confidence. One of them has opposed spins and no net moment, and the values are for another.", "This is the lowest state found from 14 collinear starts. The gap depends on the order: in r²SCAN and on the same k-points, another state, with opposed spins and no net moment, has a gap that is 0.07 eV wider.", "Without a U, the gap in r²SCAN of a compound with moments on an open d shell can be several times too narrow."]}}